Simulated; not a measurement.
{"subject": "Segregation of B to the coincidence interface of Mo(001) with TiN(001)", "series": ["Guests at the coincidence interface of Mo(001) with TiN(001), in which the guest changes", "B at the interfaces of Mo (bcc), in which the other material or the faces that meet changes"], "method": "Plane-wave PAW r²SCAN, at a cutoff of 510 eV, with no spin–orbit coupling, zero-point energy or entropy. The periodic cell has 146 sites and one guest for every 0.79 nm² of the interface, 8.9 Å from its images. Its size is fixed, and its second interface, whose atoms are held, is 15.0 Å away across the Mo. The learned potential PET-MAD proposed forms at the interface from 74 starts. r²SCAN relaxed 6 of those forms, mostly the likeliest to be lowest. The perfect crystal, in a cell of 128 sites, was searched likewise. The starts had the guest both on sites and in holes, and an atom that it replaces goes to the perfect crystal. The interface has more symmetry than the whole cell, so some of the forms that were relaxed may be near copies. Only the lowest of any that match is listed. A guest beside a vacancy wasn't tried, and a large one may lie lower there. Nor was it tried on the sites of the TiN or inside that, where it may lie lower. Relaxations ran to 0.015 eV/Å, looser than the program's default, on 5 k-points with a Gaussian smearing of 0.25 eV. Each energy is a single point on 33 k-points, at a smearing of 0.15 eV, with a search for lower electronic states, extrapolated to no smearing. In those the program solves a few k-points and interpolates to the rest, which isn't its default, and the search's trials take a coarser mesh. The other cells' meshes are about as dense. The other methods are such single points on r²SCAN's lowest structures, scaled to their own volume of Mo: PBEsol (480 eV, lengths × 0.9932) and RPBE (480 eV, lengths × 1.008). Neighbours are an element's atoms up to 1.25 times as far as its nearest. A segregation energy is a form's energy less that of the guest's lowest form in the perfect crystal, so a negative one means that the interface binds it. Whether the guest would dissolve or precipitate isn't tested.", "known_errors": "In our tests on 6 cases at interfaces, twice the area moved the lowest segregation energy by 0.04 eV on average (8% of the mean size, and at most 0.11 eV), and the change in the work of separation by 0.07 eV on average (8% of the mean size, and at most 0.18 eV). Harder searches on other potentials found a form over 0.05 eV lower, in the bulk or at the interface, in none of 20 random cases, and on the faces in 4 of 20. None of those tests had a compound wire or SiO2. ", "lab_check": "Too few measurements could be compared to pass or fail our segregation energies at interfaces. Against the only one, a loosely measured enthalpy at Al's interface with Al₂O₃, r²SCAN bound the guest too weakly, by 57% of the measured size.", "clean_interface": {"method": "r²SCAN", "surface_cells_of_wire_and_partner": [8, 9], "angle_between_their_shortest_lattice_vectors_deg": 45.0, "wire_strain_percent": 0, "partner_principal_strains_percent": [-0.7, -0.7], "wire_thickness_A": 15.0, "partner_thickness_A": 8.7, "wire_atoms_in_a_full_layer": 8, "wire_atoms_added_at_the_interface": 2, "wires_outer_layers": [{"atoms": 10, "spacing_from_the_partners_first_layer_A": 2.23}], "pairs_across_the_interface": {"Mo-N": {"shortest_A": 2.03, "within_2.7_A": {"pairs_per_nm2": 11.3, "mean_A": 2.19}}, "Mo-Ti": {"shortest_A": 2.56, "within_3.77_A": {"pairs_per_nm2": 46.6, "mean_A": 3.04}}}, "work_of_separation_J_m2": 2.38, "parted_face": "The faces keep the interface's own arrangement or number of atoms, so they aren't both perfect.", "work_of_adhesion_against_a_perfect_face_J_m2": 2.26, "work_of_parting_one_layer_within_the_wire_J_m2": 4.89, "found_by": "learned potentials' searches over translations and the number of the wire's atoms, with the lowest forms relaxed in r²SCAN. The orientation and termination were chosen, and the interface was kept sharp."}, "in_the_perfect_crystal": [{"form": "interstitial", "r²SCAN": {"nearest_site_of_the_clean_cell_A": 1.58, "guest_to_neighbours_A": {"Mo": [1.98, 1.98, 2.2, 2.2, 2.21, 2.21]}, "guest_Voronoi_volume_A3": 9.6, "largest_move_of_the_host_A": 0.41, "guest_Bader_charge_e": -1.09}}, {"form": "in place of Mo", "r²SCAN": {"site_without_the_guest": {"neighbours": "14 Mo at a mean 2.91 Å", "Voronoi_volume_A3": 15.6}, "guest_off_that_site_A": 0.5, "guest_to_neighbours_A": {"Mo": [2.45, 2.45, 2.45, 2.46, 2.62, 3.01, 3.02, 3.03, 3.03]}, "guest_Voronoi_volume_A3": 14.9, "largest_move_of_the_host_A": 0.05, "guest_Bader_charge_e": -0.77, "above_the_lowest_eV": 0.35}}], "at_the_interface": [{"form": "in place of Mo, 1.8 Å from the plane", "r²SCAN": {"site_without_the_guest": {"neighbours": "1 Ti at a mean 2.56 Å, 9 Mo at a mean 2.73 Å and 4 N at a mean 3.54 Å", "Voronoi_volume_A3": 15.3}, "guest_to_neighbours_A": {"Ti": [2.49], "Mo": [2.49, 2.49, 2.49, 2.5, 2.6, 2.69, 2.71, 2.71, 2.72]}, "guest_Voronoi_volume_A3": 13.1, "largest_move_of_the_host_A": 0.22, "guest_Bader_charge_e": -1.15, "segregation_energy_eV": -2.96}}, {"form": "interstitial, 1.3 Å from the plane", "r²SCAN": {"nearest_site_of_the_clean_cell_A": 1.68, "guest_to_neighbours_A": {"Mo": [2.12, 2.13, 2.31, 2.31, 2.31, 2.31], "Ti": [2.36]}, "guest_Voronoi_volume_A3": 10.6, "largest_move_of_the_host_A": 0.46, "guest_Bader_charge_e": -1.12, "segregation_energy_eV": -2.8}}, {"form": "interstitial, 2.6 Å from the plane", "r²SCAN": {"nearest_site_of_the_clean_cell_A": 1.98, "guest_to_neighbours_A": {"Mo": [2.19, 2.19, 2.19, 2.23, 2.23, 2.34, 2.35]}, "guest_Voronoi_volume_A3": 10.4, "largest_move_of_the_host_A": 0.22, "guest_Bader_charge_e": -1.13, "segregation_energy_eV": -2.68}}, {"form": "interstitial, 2.3 Å from the plane", "r²SCAN": {"nearest_site_of_the_clean_cell_A": 1.34, "guest_to_neighbours_A": {"Mo": [2.18, 2.24, 2.25, 2.39, 2.41, 2.45, 2.46, 2.53]}, "guest_Voronoi_volume_A3": 11.1, "largest_move_of_the_host_A": 0.87, "guest_Bader_charge_e": -1.03, "segregation_energy_eV": -2.59}}, {"form": "interstitial, 2.3 Å from the plane", "r²SCAN": {"nearest_site_of_the_clean_cell_A": 1.35, "guest_to_neighbours_A": {"Mo": [2.18, 2.24, 2.25, 2.39, 2.42, 2.46, 2.46, 2.53]}, "guest_Voronoi_volume_A3": 11.1, "largest_move_of_the_host_A": 0.86, "guest_Bader_charge_e": -1.02, "segregation_energy_eV": -2.54}}], "lowest_form": {"segregation_energy_eV": {"r²SCAN": -2.96, "PBEsol": -2.89, "RPBE": -2.62}, "agreement": "The methods agree on the sign. In r²SCAN, PBEsol and RPBE the interface binds the guest. They span 0.34 eV, or 11% of the largest."}, "cohesion": {"method": "The cell is parted between its two materials by 13 Å of vacuum, with a dipole correction, and relaxed. The change in the work of separation is the guest's energy on the faces less that in its lowest form at the interface (Rice and Wang's measure), so a positive one strengthens it and a negative one embrittles it. This is ideal brittle parting, with no plasticity, and it matters only as far as the guest gathers there. r²SCAN relaxed 4 of the potential's forms on the faces. Some places that would also draw an added Mo atom out of the perfect crystal aren't counted for an added guest. The two materials stay joined at the cell's second interface.", "lab_check": "This sort missed its lab check, of the sign of a guest's effect on adhesion. With the guest in the lowest form that counted on either face, r²SCAN (in some cases r²SCAN+rVV10) had the right sign in 12 of 13 cases where it lowers a measured adhesion, and in 6 of 11 where it raises one (3 of 11 before we found values on oxides' faces unsound, and stopped counting them). With the guest kept on the wire's face those were 9 of 13 and 9 of 11. Most of the measurements are loose, and a bare face can be far more reactive than a real one.", "with_the_guest_on_the_face_of_the_wire": {"form": "in place of Mo, 0.7 Å beneath the outermost plane of the face of Mo, though open to the vacuum", "r²SCAN": {"site_without_the_guest": {"neighbours": "5 Mo at a mean 2.62 Å"}, "guest_off_that_site_A": 0.66, "guest_to_neighbours_A": {"Mo": [2.23, 2.23, 2.26, 2.27, 2.31]}, "largest_move_of_the_host_A": 0.08, "guest_Bader_charge_e": -0.94, "change_in_work_function_eV": 0.22, "segregation_energy_eV": -3.36}, "change_in_work_of_separation_eV_per_guest": {"r²SCAN": -0.4, "PBEsol": -0.39, "RPBE": -0.38}, "at_this_coverage": {"r²SCAN": {"J_m2": -0.08, "percent_of_the_clean_work": -3.4}}, "agreement": "The methods agree on the sign. In r²SCAN, PBEsol and RPBE it lowers the work of separation of the interface. They span 0.02 eV, or 5% of the largest."}, "with_the_guest_on_the_face_of_the_other_material": {"form": "added, 1.2 Å beyond the outermost plane of the face of TiN", "r²SCAN": {"guest_to_neighbours_A": {"N": [1.39]}, "largest_move_of_the_host_A": 0.18, "guest_Bader_charge_e": 0.3, "change_in_work_function_eV": 1.01, "segregation_energy_eV": -0.15}, "change_in_work_of_separation_eV_per_guest": {"r²SCAN": 2.81, "PBEsol": 2.99, "RPBE": 2.77}, "at_this_coverage": {"r²SCAN": {"J_m2": 0.57, "percent_of_the_clean_work": 23.8}}, "agreement": "The methods agree on the sign. In r²SCAN, PBEsol and RPBE it raises the work of this parting, which isn't the easiest. They span 0.22 eV, or 7% of the largest."}}, "structure": {"about": "The lowest form at the interface, relaxed in r²SCAN, in Å, from the guest outwards. The interface is normal to z.", "cell": [[6.301, 6.301, 0.0], [-6.301, 6.301, 0.0], [-0.391, -0.391, 23.641]], "atoms": "B 0.00 0.00 0.00; Ti 0.00 0.00 2.49; Mo 1.60 1.60 -1.05; Mo -1.60 -1.60 -1.04; Mo 1.60 -1.60 -1.05; Mo -1.61 1.60 -1.04; Mo -0.01 0.00 -2.60; Mo 2.58 0.00 0.77; Mo 0.00 2.60 0.76; Mo 0.00 -2.60 0.76; Mo -2.62 0.00 0.76; N 0.00 -2.08 2.87; N -2.09 0.00 2.87; N 2.08 0.00 2.89; N -0.01 2.09 2.88; Mo 3.11 0.00 -2.65; Mo -0.01 3.11 -2.65; Mo -0.01 -3.11 -2.65; Mo -3.11 0.00 -2.65; Ti -2.06 -2.05 3.05; Ti 2.05 2.05 3.07; Ti 2.05 -2.05 3.07; Ti -2.06 2.06 3.06; Mo 4.06 -2.23 1.04; Mo 2.24 -4.06 1.04; Mo -4.07 -2.24 1.04; Mo -2.25 -4.07 1.03; Mo 1.57 1.58 -4.23; Mo 1.57 -1.58 -4.23; Mo -1.58 1.58 -4.23; Mo -1.58 -1.58 -4.23; N 0.00 0.00 5.09; Mo 3.15 3.15 -2.60; Mo 3.14 -3.15 -2.61; Mo 4.84 -1.46 -1.18; Mo 4.84 1.45 -1.19; Mo 1.45 4.85 -1.19; Mo 1.45 -4.85 -1.19; Ti 4.25 0.00 3.02; Ti -0.01 4.25 3.01; Ti 0.00 -4.25 3.02; Ti -4.26 0.00 3.02; Ti 0.00 -2.07 5.09; Ti -2.07 0.00 5.09; Ti 2.07 0.00 5.12; Ti -0.01 2.07 5.12; N -2.11 -4.20 3.07; N 2.10 -4.20 3.08; N 4.20 -2.10 3.08; N -4.21 -2.10 3.07; Mo -0.01 0.00 -5.77; N -2.11 -2.10 5.10; N 2.10 -2.10 5.13; N 2.10 2.10 5.12; N -2.10 2.10 5.12; Mo -6.30 0.00 0.61; Mo 4.71 -1.59 -4.24; Mo 4.71 1.58 -4.25; Mo 1.58 4.72 -4.25; Mo 1.58 -4.72 -4.25; Mo 3.13 0.00 -5.79; Mo 0.00 3.14 -5.79; Mo -0.01 -3.14 -5.80; Mo -3.15 0.00 -5.79; N -0.01 -4.19 5.12; N -4.19 0.00 5.12; N 4.18 0.00 5.13; N -0.01 4.19 5.13; Mo 6.30 0.00 -2.74; Ti -2.10 -4.21 5.10; Ti -4.21 -2.10 5.10; Ti 2.09 -4.20 5.12; Ti 4.20 -2.09 5.12; N -0.01 -6.30 2.93; Ti -0.02 -0.01 7.26; Mo 3.15 3.15 -5.78; Mo 3.14 -3.15 -5.78; N 0.00 -2.10 7.23; N -2.10 0.01 7.23; N 2.10 0.00 7.24; N 0.00 2.10 7.24; Mo 1.57 1.57 -7.40; Mo 1.56 -1.58 -7.41; Mo -1.58 1.57 -7.41; Mo -1.58 -1.57 -7.42; Ti 2.11 2.12 7.23; Ti -2.11 -2.11 7.24; Ti 2.12 -2.10 7.25; Ti -2.10 2.13 7.25; Ti -0.01 -6.30 5.17; Ti -0.02 -4.18 7.25; Ti -4.19 -0.02 7.25; Ti 4.19 -0.02 7.30; Ti -0.02 4.20 7.30; Mo 6.30 0.00 -5.81; N 2.10 -4.20 7.24; N -2.11 -4.21 7.26; N -4.22 -2.10 7.26; N 4.20 -2.09 7.28; Mo 4.72 -1.58 -7.35; Mo 4.72 1.58 -7.40; Mo 1.58 4.72 -7.40; Mo 1.57 -4.73 -7.41; Mo -0.01 -0.01 -8.96; N -0.02 -0.01 9.41; Mo 3.13 0.01 -8.94; Mo 0.00 3.13 -8.94; Mo -0.01 -3.14 -8.96; Mo -3.14 0.00 -8.96; Ti 2.04 0.05 9.31; Ti 0.04 2.04 9.31; Ti 0.01 -2.09 9.33; Ti -2.09 0.02 9.33; N -0.01 -6.30 7.24; N -2.09 -2.09 9.21; N 2.13 2.13 9.40; N 2.12 -2.12 9.42; N -2.13 2.12 9.42; Mo 3.13 -3.16 -8.95; Mo 3.15 3.16 -8.95; N -0.02 -4.16 9.41; N -4.17 -0.01 9.41; N 4.19 -0.03 9.52; N -0.03 4.19 9.52; Ti 2.06 -4.24 9.32; Ti 4.21 -2.09 9.41; Ti -2.10 -4.25 9.41; Ti -4.25 -2.09 9.41; Mo 1.56 1.57 -10.58; Mo 1.55 -1.57 -10.59; Mo -1.58 1.56 -10.59; Mo -1.58 -1.58 -10.63; Mo 6.31 0.01 -8.94; Ti 0.07 -6.23 9.28; Mo 4.71 -1.58 -10.40; Mo -0.34 -0.33 11.57; Mo 4.72 1.60 -10.55; Mo 1.59 4.73 -10.55; Mo 1.57 -4.72 -10.59; Mo 2.98 -0.50 11.61; Mo -0.50 2.99 11.61; Mo -0.35 -3.65 11.56; Mo -3.65 -0.35 11.56; Mo 2.65 2.66 11.55; Mo 2.91 -3.38 11.57; Mo 5.72 -0.57 11.64"}, "run_times": ["relaxations with the learned potential PET-MAD, which propose the guest's sites, 3 runs (128 to 146 atoms): 59 to 278 s each on 16 vCPUs (AMD EPYC).", "r²SCAN relaxation, 14 runs (128 to 147 atoms): 151 to 884 s each on 8 vCPUs (AMD EPYC, Intel Xeon).", "r²SCAN single point, with a search for lower electronic states, in the DFT code, 14 runs (128 to 147 atoms): 33 to 85 s each on one H200.", "PBEsol stresses of the perfect crystal, for its lattice, in the DFT code (1 atoms): 5 s on 16 vCPUs (AMD EPYC).", "PBEsol single point, with a search for lower electronic states, in the DFT code, 5 runs (129 to 147 atoms): 25 to 38 s each on one H200.", "PBEsol single point, with a search for lower electronic states, in the DFT code (128 atoms): 269 s on 16 vCPUs (AMD EPYC).", "RPBE stresses of the perfect crystal, for its lattice, in the DFT code (1 atoms): 4 s on 16 vCPUs (AMD EPYC).", "RPBE single point, with a search for lower electronic states, in the DFT code, 7 runs (129 to 147 atoms): 17 to 35 s each on one H200.", "RPBE single point, with a search for lower electronic states, in the DFT code (128 atoms): 164 s on 16 vCPUs (AMD EPYC).", "PBEsol single point, with a search for lower electronic states, in the DFT code, 2 runs (146 atoms): 28 to 34 s each on one H100.", "r²SCAN relaxation, 6 runs (146 to 147 atoms): 16 to 26 s each on one H200."]}